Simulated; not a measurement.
{"formula": "Rb2Se3", "space_group": "Cmc2_1", "property": "electric field gradients and quadrupole couplings", "method": {"name": "r²SCAN+rVV10", "program": "dft", "known_error": "In our tests on 74 crystals, 83 quadrupole couplings of various elements lay typically 10% from the measured ones, and within 25% four times in five, though small ones can be far off."}, "notes": ["The gradients are for atoms at rest. Vzz is the tensor's principal value of largest size. A coupling is the size of eQVzz/h, for the isotope's tabulated quadrupole moment Q (Stone, IAEA, INDC(NDS)-0833, 2021). A site's number counts its element's sites in the structure's order."], "caution": "The crystal's structure or ground state is in some doubt; see the notes after the results.", "values": {"sites": {"Rb1": {"Vzz_1e21_V_per_m2": 1.45, "asymmetry": 0.09, "Vzz_axis": "at 31° to its shortest bond (to Se)", "isotope": "87Rb", "quadrupole_coupling_size_MHz": 4.68, "highest_NQR_line_MHz": 2.34}, "Rb2": {"Vzz_1e21_V_per_m2": -2.16, "asymmetry": 0.05, "Vzz_axis": "towards a neighbouring Se", "isotope": "87Rb", "quadrupole_coupling_size_MHz": 6.97, "highest_NQR_line_MHz": 3.49}, "Se1": {"Vzz_1e21_V_per_m2": -61.9, "asymmetry": 0.32}, "Se2": {"Vzz_1e21_V_per_m2": 59.0, "asymmetry": 0.03}}}, "structure": {"cell": {"a": 7.766, "b": 10.853, "c": 7.838}, "sites": [["Rb", "4a", 0, 0.0802, 0], ["Rb", "4a", 0, 0.402, 0.2209], ["Se", "4a", 0, 0.2893, 0.6699], ["Se", "8b", 0.2411, 0.3377, 0.8473]], "relaxed_in": "r²SCAN+rVV10", "starting_structure": "a measured one from the Crystallography Open Database"}, "ground_state": {"method": "r²SCAN+rVV10", "program": "dft", "energy_above_hull_meV_per_atom": 0, "magnetic_order": "none"}, "notes_on_the_results": {"notes": ["The remaining notes are on the crystal's structure and ground state.", "At its size, the gap in r²SCAN+rVV10 is typically 20 to 40% too narrow, by our tests, and can be under half the real one."]}, "run_times": {"this_property": ["r²SCAN+rVV10 single point with electric field gradients (10 atoms, 128 k-points): 30 s on 4 vCPUs (AMD EPYC)."]}}